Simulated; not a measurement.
{"formula": "CaBiO3", "space_group": "R3", "property": "infrared spectrum", "method": {"name": "r²SCAN, from the harmonic vibrations at Γ and the Born charges", "program": "dft", "known_error": "In our tests of r²SCAN on 200 measured infrared and Raman lines of 41 crystals, half of the frequencies were within 1.6% and nine in ten within 7%, soft ones worst, but no intensity was compared with a measurement."}, "notes": ["By symmetry, the optical modes are 9A + 9E, seen in both Raman and infrared spectra.", "Only a few kinds of bond are examined in naming a mode's motion, so it may also stretch others.", "The lines are at their harmonic, transverse frequencies. Stability away from Γ wasn't calculated. Intensities are areas, averaged over directions and for a mole of the formula as it's written. A relative one has the largest as 100. Brackets give the direction of the field that is absorbed. Only the main shares of the kinetic energy are given.", "r²SCAN can greatly overstate the polar distortion of a salt of Pb or Bi, and the frequencies and the static permittivity may then be well off.", "The values leave out spin–orbit coupling.", "The remaining notes are on the crystal's structure and ground state.", "The gap in r²SCAN is typically 20 to 30% too narrow, by our tests."], "values": {"infrared_active_lines": 18, "strongest_line_cm-1": 316, "its_intensity_km_per_mol": 1231, "total_intensity_km_per_mol": 4810, "highest_polar_longitudinal_frequency_cm-1": 566, "lines": [{"frequency_cm-1": 114, "symmetry": "A (∥ c)", "relative_intensity": 8, "raman_active": true, "kinetic_energy": "Bi 77%"}, {"frequency_cm-1": 126, "symmetry": "E (⊥ c)", "relative_intensity": 15, "raman_active": true, "kinetic_energy": "Bi 83%"}, {"frequency_cm-1": 181, "symmetry": "A (∥ c)", "relative_intensity": 2, "raman_active": true, "kinetic_energy": "Ca 67%, Bi 21%"}, {"frequency_cm-1": 200, "symmetry": "E (⊥ c)", "relative_intensity": 3, "raman_active": true, "kinetic_energy": "O 47%, Ca 44%"}, {"frequency_cm-1": 210, "symmetry": "E (⊥ c)", "relative_intensity": 2, "raman_active": true, "kinetic_energy": "O 51%, Ca 36%"}, {"frequency_cm-1": 216, "symmetry": "A (∥ c)", "relative_intensity": 32, "raman_active": true, "kinetic_energy": "Ca 61%, O 39%"}, {"frequency_cm-1": 232, "symmetry": "E (⊥ c)", "relative_intensity": 6, "raman_active": true, "kinetic_energy": "O 46%, Ca 45%"}, {"frequency_cm-1": 252, "symmetry": "A (∥ c)", "relative_intensity": 16, "raman_active": true, "kinetic_energy": "O 49%, Ca 32%, Bi 19%"}, {"frequency_cm-1": 267, "symmetry": "E (⊥ c)", "relative_intensity": 28, "raman_active": true, "kinetic_energy": "O 58%, Ca 34%"}, {"frequency_cm-1": 283, "symmetry": "A (∥ c)", "relative_intensity": 4, "raman_active": true, "kinetic_energy": "O 85%"}, {"frequency_cm-1": 316, "symmetry": "E (⊥ c)", "relative_intensity": 100, "raman_active": true, "kinetic_energy": "O 80%, Ca 16%"}, {"frequency_cm-1": 328, "symmetry": "A (∥ c)", "relative_intensity": 16, "raman_active": true, "kinetic_energy": "O 92%"}, {"frequency_cm-1": 380, "symmetry": "E (⊥ c)", "relative_intensity": 63, "raman_active": true, "kinetic_energy": "O 94%", "motion": "stretches Bi–O"}, {"frequency_cm-1": 404, "symmetry": "A (∥ c)", "relative_intensity": 23, "raman_active": true, "kinetic_energy": "O 99%"}, {"frequency_cm-1": 418, "symmetry": "E (⊥ c)", "relative_intensity": 24, "raman_active": true, "kinetic_energy": "O 98%", "motion": "stretches Bi–O"}, {"frequency_cm-1": 455, "symmetry": "A (∥ c)", "relative_intensity": 28, "raman_active": true, "kinetic_energy": "O 98%", "motion": "stretches Bi–O"}, {"frequency_cm-1": 487, "symmetry": "E (⊥ c)", "relative_intensity": 22, "raman_active": true, "kinetic_energy": "O 97%", "motion": "stretches Bi–O"}, {"frequency_cm-1": 547, "symmetry": "A (∥ c)", "relative_intensity": 0, "raman_active": true, "kinetic_energy": "O 100%", "motion": "stretches Bi–O"}]}, "structure": {"cell": {"a": 5.818, "c": 15.287}, "sites": [["Ca", "3a", 0, 0, 0], ["Ca", "3a", 0, 0, 0.494], ["Bi", "3a", 0, 0, 0.2181], ["Bi", "3a", 0, 0, 0.7081], ["O", "9b", 0.0443, 0.7081, 0.7734], ["O", "9b", 0.0612, 0.3761, 0.2813]], "relaxed_in": "r²SCAN", "starting_structure": "a calculated one from the Alexandria database"}, "ground_state": {"method": "r²SCAN", "program": "dft", "energy_above_hull_meV_per_atom": 20, "magnetic_order": "none"}, "notes_on_the_results": {"notes": ["The Born charges, as means over directions and each element's atoms, are 2.40 for Ca, 5.04 for Bi and −2.48 for O. A line's dipole needn't follow from the mean Born charges, since their principal values run from −4.26 to −1.50 for O.", "The remaining notes are on the crystal's structure and ground state.", "The crystal lies 20 meV per atom above another structure of this formula, one from OQMD in space group R3 too but with its atoms arranged differently."]}, "run_times": {"this_property": ["r²SCAN DFPT Γ-point phonons, permittivity and Born charges with their ground state (10 atoms, 100 k-points, further k-points of its own for the field's response): 16 s on 16 vCPUs (AMD EPYC)."]}}